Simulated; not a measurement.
{"material": "amorphous SiO₂/largely crystalline HfO₂ with an oxide layer of 50% Ag and 50% Y, at 10.9×10¹⁴ cations/cm²", "family": "thinner and thicker dipole layers between amorphous silica and largely crystalline hafnia", "design": {"dopant": "Ag", "codopant": "Y", "share": 50, "cations": 12}, "added_cations_1e14_per_cm2": {"Ag": 5.44, "Y": 5.44}, "method": "Learned potentials made this structure. NEP89 quenched the two films, and PET-MAD relaxed them, and then, with every mass set to 25 u, melted the middle of the stack at 5000 K, held it at 3200 K for 4.5 ps, cooled it to 1400 K in 9 ps and then to 100 K, and relaxed it. r²SCAN at 500 eV (PAW, Γ point, dipole correction) then relaxed it for up to 12 steps, towards 0.12 eV/Å. Atoms tagged 0 stayed where the potentials put them, and those tagged 2 moved as one body. The undoped stacks' and crystalline oxides' values were calculated beforehand in the DFT code, with the same PAW files. A threshold shift is the vacuum step of a blank, which is the same stack with a layer of HfO₂, less this stack's. The blank's layer has as many cations as this one. What HSE06 adds to the blank is taken from a blank with eight. No cell was tested for whether bonds still join the silica to the hafnia.", "check_against_measurements": "At this dose the method failed its check. With La, Al and Y, mean shifts from the blank were 0.37 V off, where predicting no shift gives 0.29, though the three came out in the measured order. From the stack with no layer, which wasn't the check's zero, they were 0.20 V off. The measured values were interpolated or scaled from other doses, and the other elements and quantities are unchecked at this one. No measured shift was compared for Ag. Measured with Y alone, in other stacks: −0.14 V for 0.1 nm of its oxide, and −0.22 V for 0.7 nm (Zheng et al., IEEE Transactions on Electron Devices, 2022).", "limits": "There is no silicon channel, gate metal or fixed charge, and the layer was put at the interface by hand. The potentials have no explicit long-range electrostatics. PET-MAD's energies favour large dipoles more than r²SCAN's do, so it probably exaggerates differences between layers. The slab's free faces can set its gap. The melt's height is fixed by an assumed volume for each oxide, which the added thickness mostly repeats.", "note": "This is one small glass. Its step scatters from glass to glass by 0.6 to 1.2 V, depending on the layer, so only the mean of many is a prediction. A state's shares are as the DFT code divides it among the atoms, and another division would give other shares.", "zero_of_the_shifts": "The blank only adds HfO₂ to HfO₂, which should shift nothing, yet its vacuum step lies 0.41 ± 0.05 V from that of the stack with no layer, for an unknown cause. So the zero of these shifts is unsure by about that much, and those from the blank were mostly more negative than the measured ones.", "threshold_shift_of_all_cells_V": {"mean": -1.019, "standard_error": 0.088, "cells": 117, "mean_from_the_stack_with_no_layer": -0.579}, "r2SCAN": {"vacuum_step_hafnia_less_silica_eV": -1.383, "slab_gap_eV": 2.335, "highest_filled_state_shares": {"O": 0.47, "Si": 0.0, "Hf": 0.02, "Y": 0.02, "Ag": 0.5}, "lowest_empty_state_shares": {"O": 0.43, "Si": 0.01, "Hf": 0.03, "Y": 0.06, "Ag": 0.46}, "threshold_shift_V": 0.238, "largest_force_left_eV_per_angstrom": 0.077, "dopants": {"Ag": {"effective_coordination_number": 2.67, "oxygen_bond_angstrom": 2.207, "share_of_its_oxygens_on_Si": 0.33, "share_of_its_oxygens_on_Hf": 0.5}, "Y": {"effective_coordination_number": 5.3, "oxygen_bond_angstrom": 2.275, "share_of_its_oxygens_on_Si": 0.27, "share_of_its_oxygens_on_Hf": 0.62}}, "Si_O_Si_bridges": 45, "oxygens_on_one_Si": 6, "O_O_bonds": 0}, "structure_from_the_learned_potentials": {"cell_angstrom": [10.5, 10.5, 30.0], "elements": "O Si Si O O Si Si O O Si O O Si O O O O O Si O O O O O O O O O Si O O Si O O O Si Si O O O Si O O O Si O O Si O O Si Si Si O Si O O O O Si O O Si Si Si O Si Si O O O O O O Hf O Hf Hf O O O O Hf Hf O Hf O O O O O O Hf Hf O O Hf Hf O O Hf O O Hf Hf O O O O Hf Hf O O Hf O O Hf O O O O O Hf O O Hf O Hf O Hf O O O O Hf O O O Hf O O O O Hf O Y Y O Y Ag O Ag O Y O O O O Y Ag O Ag Ag Y O Ag O O", "tags": "011101000001011010001111010101010000000011110111101000111001010111011001112211222121221112221211221122122221111211211122121212111222221211221121111111111111111111111111", "positions_angstrom": [[0.079, 10.281, 7.738], [8.619, 3.809, 11.467], [6.652, 5.755, 10.685], [1.122, 3.59, 9.929], [1.404, 2.57, 7.534], [6.845, 3.354, 9.167], [5.028, 10.358, 7.102], [2.867, 2.865, 5.424], [10.083, 4.404, 7.758], [9.795, 4.608, 6.146], [2.537, 8.238, 8.507], [8.346, 3.478, 9.868], [1.362, 2.436, 5.913], [9.103, 8.114, 11.516], [4.702, 0.296, 11.168], [9.0, 10.304, 5.579], [7.396, 6.985, 9.973], [5.268, 10.115, 8.682], [1.043, 3.939, 8.334], [8.203, 4.44, 5.795], [8.672, 9.102, 9.09], [5.427, 6.244, 11.595], [0.749, 1.689, 11.745], [0.703, 9.157, 10.218], [4.459, 1.349, 6.799], [0.788, 8.157, 12.899], [0.972, 0.906, 5.522], [4.44, 8.253, 10.352], [0.024, 10.211, 6.101], [1.826, 3.784, 12.648], [4.045, 9.175, 6.57], [4.803, 1.933, 11.165], [6.815, 3.069, 7.578], [0.403, 8.743, 5.58], [2.076, 5.134, 7.939], [9.358, 0.05, 8.79], [3.682, 5.298, 8.161], [0.218, 3.483, 5.386], [10.279, 6.094, 5.697], [7.656, 1.917, 5.46], [4.025, 6.776, 10.928], [0.717, 5.242, 14.52], [7.479, 4.9, 11.8], [3.29, 2.48, 10.918], [0.621, 7.326, 6.32], [3.739, 5.685, 9.743], [5.445, 2.324, 12.597], [5.27, 9.612, 10.22], [6.781, 9.391, 10.868], [2.228, 7.192, 6.109], [0.234, 8.052, 11.407], [4.264, 2.882, 6.27], [7.805, 0.562, 6.324], [8.265, 0.832, 7.869], [9.711, 1.166, 11.707], [5.857, 2.325, 9.962], [6.228, 4.831, 9.429], [6.435, 10.212, 6.32], [4.238, 3.925, 7.528], [0.42, 3.973, 13.539], [4.31, 6.599, 7.408], [0.753, 6.836, 10.384], [3.308, 7.849, 7.118], [1.762, 2.902, 11.27], [1.086, 7.916, 9.164], [9.509, 0.873, 10.133], [7.058, 3.302, 6.008], [8.007, 8.414, 10.374], [9.27, 3.824, 17.182], [5.545, 3.432, 5.391], [0.199, 7.421, 7.904], [8.506, 2.293, 12.08], [9.724, 7.289, 20.881], [9.947, 9.164, 18.931], [4.259, 3.786, 23.088], [0.377, 3.788, 24.563], [5.782, 9.202, 20.517], [0.546, 8.83, 17.136], [5.674, 5.54, 22.605], [3.144, 5.535, 22.8], [2.819, 0.284, 24.611], [7.243, 2.094, 18.767], [6.922, 2.035, 24.189], [0.731, 5.562, 20.501], [8.396, 5.536, 22.801], [6.923, 9.034, 24.189], [4.52, 5.342, 18.868], [1.856, 0.23, 20.652], [9.913, 5.506, 18.969], [8.068, 7.284, 24.612], [5.628, 3.788, 24.56], [5.672, 2.038, 22.603], [3.09, 3.756, 18.998], [1.674, 9.033, 24.19], [9.798, 0.246, 20.976], [9.776, 3.774, 20.892], [1.673, 5.534, 24.191], [4.26, 7.286, 23.09], [9.454, 7.43, 17.103], [6.394, 9.786, 14.845], [1.673, 2.035, 24.189], [0.377, 0.288, 24.562], [7.416, 8.724, 19.459], [9.51, 3.786, 23.089], [9.509, 7.287, 23.089], [0.377, 7.29, 24.565], [0.422, 2.039, 22.605], [9.174, 0.084, 12.748], [7.358, 5.81, 19.215], [8.735, 7.265, 19.054], [5.769, 5.367, 20.445], [3.146, 9.034, 22.801], [1.797, 3.79, 20.597], [8.582, 3.754, 19.173], [8.069, 0.284, 24.611], [4.322, 6.201, 14.518], [8.46, 0.302, 19.276], [4.495, 3.777, 20.948], [2.818, 7.282, 24.613], [3.145, 2.037, 22.8], [1.982, 1.948, 18.872], [8.395, 9.036, 22.8], [3.343, 0.372, 18.95], [2.819, 3.785, 24.614], [1.843, 7.354, 20.686], [9.509, 0.286, 23.087], [7.05, 3.766, 20.647], [5.871, 2.116, 20.426], [4.497, 0.351, 20.87], [4.258, 0.286, 23.088], [5.627, 0.29, 24.561], [0.424, 5.54, 22.606], [8.395, 2.037, 22.799], [5.626, 7.289, 24.564], [0.75, 9.093, 20.53], [0.424, 9.039, 22.605], [10.423, 2.746, 14.448], [1.912, 5.603, 18.777], [6.924, 5.534, 24.19], [5.674, 9.039, 22.606], [4.869, 7.275, 20.855], [4.629, 9.158, 18.908], [8.069, 3.784, 24.613], [0.692, 1.968, 20.47], [0.323, 0.077, 16.216], [3.35, 7.292, 19.06], [0.522, 5.267, 16.91], [8.09, 0.092, 17.308], [9.288, 1.898, 16.184], [2.074, 1.662, 16.284], [2.947, 6.834, 12.052], [3.686, 4.902, 15.975], [1.58, 7.376, 16.238], [2.192, 6.819, 14.034], [1.966, 9.12, 18.578], [4.53, 2.163, 18.911], [3.904, 0.438, 17.009], [7.005, 0.394, 20.677], [6.062, 0.669, 16.639], [8.015, 8.602, 15.872], [9.922, 4.362, 12.244], [5.458, 7.925, 14.694], [0.04, 9.654, 14.304], [7.055, 0.83, 13.349], [2.332, 3.793, 17.049], [4.99, 4.366, 13.438], [9.757, 1.924, 19.014], [7.294, 1.818, 15.205]]}, "structure_after_r2SCAN": {"cell_angstrom": [10.5, 10.5, 30.0], "elements": "O Si Si O O Si Si O O Si O O Si O O O O O Si O O O O O O O O O Si O O Si O O O Si Si O O O Si O O O Si O O Si O O Si Si Si O Si O O O O Si O O Si Si Si O Si Si O O O O O O Hf O Hf Hf O O O O Hf Hf O Hf O O O O O O Hf Hf O O Hf Hf O O Hf O O Hf Hf O O O O Hf Hf O O Hf O O Hf O O O O O Hf O O Hf O Hf O Hf O O O O Hf O O O Hf O O O O Hf O Y Y O Y Ag O Ag O Y O O O O Y Ag O Ag Ag Y O Ag O O", "tags": "011101000001011010001111010101010000000011110111101000111001010111011001112211222121221112221211221122122221111211211122121212111222221211221121111111111111111111111111", "positions_angstrom": [[0.079, 10.281, 7.738], [8.742, 3.86, 11.396], [6.711, 5.745, 10.66], [1.138, 3.577, 9.907], [1.404, 2.57, 7.534], [6.901, 3.334, 9.16], [5.028, 10.358, 7.102], [2.867, 2.865, 5.424], [10.083, 4.404, 7.758], [9.795, 4.608, 6.146], [2.537, 8.238, 8.507], [8.411, 3.496, 9.818], [1.362, 2.436, 5.913], [9.106, 8.078, 11.516], [4.73, 0.267, 11.156], [9.0, 10.304, 5.579], [7.419, 6.981, 9.922], [5.268, 10.115, 8.682], [1.043, 3.939, 8.334], [8.203, 4.44, 5.795], [8.69, 9.105, 9.097], [5.476, 6.223, 11.559], [0.88, 1.661, 11.691], [0.71, 9.129, 10.214], [4.459, 1.349, 6.799], [0.824, 8.132, 12.85], [0.972, 0.906, 5.522], [4.546, 8.209, 10.245], [0.024, 10.211, 6.101], [1.981, 3.812, 12.509], [4.045, 9.175, 6.57], [4.862, 1.9, 11.098], [6.815, 3.069, 7.578], [0.403, 8.743, 5.58], [2.076, 5.134, 7.939], [9.358, 0.05, 8.79], [3.682, 5.298, 8.161], [0.218, 3.483, 5.386], [10.279, 6.094, 5.697], [7.656, 1.917, 5.46], [4.098, 6.773, 10.862], [0.897, 5.388, 14.299], [7.59, 4.932, 11.76], [3.372, 2.452, 10.77], [0.621, 7.326, 6.32], [3.773, 5.641, 9.736], [5.495, 2.326, 12.516], [5.314, 9.598, 10.202], [6.82, 9.392, 10.864], [2.228, 7.192, 6.109], [0.233, 8.012, 11.38], [4.264, 2.882, 6.27], [7.805, 0.562, 6.324], [8.265, 0.832, 7.869], [9.823, 1.201, 11.655], [5.957, 2.249, 9.925], [6.254, 4.79, 9.446], [6.435, 10.212, 6.32], [4.238, 3.925, 7.528], [0.593, 4.087, 13.378], [4.31, 6.599, 7.408], [0.734, 6.798, 10.356], [3.308, 7.849, 7.118], [1.866, 2.878, 11.183], [1.093, 7.896, 9.16], [9.575, 0.914, 10.09], [7.058, 3.302, 6.008], [8.026, 8.398, 10.368], [9.402, 3.954, 16.84], [5.545, 3.432, 5.391], [0.199, 7.421, 7.904], [8.665, 2.36, 12.037], [9.963, 7.372, 20.479], [10.16, 9.225, 18.548], [4.476, 3.859, 22.66], [0.594, 3.862, 24.134], [5.971, 9.26, 20.079], [0.763, 8.929, 16.804], [5.891, 5.614, 22.177], [3.362, 5.609, 22.372], [3.036, 0.358, 24.183], [7.446, 2.154, 18.361], [7.139, 2.108, 23.76], [0.987, 5.65, 20.109], [8.613, 5.609, 22.372], [7.14, 9.108, 23.76], [4.749, 5.401, 18.403], [2.056, 0.329, 20.281], [10.138, 5.576, 18.621], [8.285, 7.358, 24.184], [5.845, 3.862, 24.132], [5.889, 2.112, 22.175], [3.293, 3.81, 18.592], [1.891, 9.107, 23.762], [10.005, 0.325, 20.558], [9.977, 3.813, 20.485], [1.89, 5.608, 23.763], [4.477, 7.359, 22.661], [9.732, 7.473, 16.733], [6.458, 9.919, 14.688], [1.89, 2.108, 23.76], [0.594, 0.362, 24.134], [7.644, 8.764, 19.114], [9.728, 3.859, 22.66], [9.726, 7.361, 22.66], [0.594, 7.364, 24.136], [0.64, 2.113, 22.177], [9.268, 0.109, 12.67], [7.582, 5.876, 18.825], [8.966, 7.33, 18.664], [5.953, 5.452, 19.999], [3.363, 9.108, 22.372], [2.001, 3.849, 20.202], [8.765, 3.858, 18.803], [8.286, 0.358, 24.183], [4.533, 6.328, 14.302], [8.664, 0.35, 18.9], [4.687, 3.843, 20.499], [3.035, 7.356, 24.185], [3.362, 2.111, 22.371], [2.193, 2.023, 18.477], [8.612, 9.11, 22.372], [3.509, 0.441, 18.554], [3.036, 3.858, 24.186], [2.086, 7.439, 20.218], [9.726, 0.36, 22.659], [7.228, 3.84, 20.234], [6.067, 2.182, 20.002], [4.691, 0.423, 20.444], [4.475, 0.36, 22.659], [5.844, 0.363, 24.133], [0.641, 5.614, 22.178], [8.612, 2.11, 22.37], [5.844, 7.362, 24.136], [0.988, 9.172, 20.132], [0.641, 9.112, 22.176], [10.634, 2.865, 14.305], [2.154, 5.636, 18.406], [7.141, 5.608, 23.762], [5.891, 9.112, 22.177], [5.06, 7.348, 20.392], [4.879, 9.265, 18.433], [8.286, 3.858, 24.185], [0.882, 2.05, 20.045], [0.493, 0.202, 15.954], [3.538, 7.37, 18.49], [0.706, 5.319, 16.601], [8.244, 0.109, 16.964], [9.436, 1.975, 15.972], [2.391, 1.779, 15.656], [2.976, 6.94, 11.917], [3.957, 4.949, 15.712], [1.94, 7.442, 16.135], [2.416, 6.954, 13.937], [2.179, 9.25, 18.236], [4.782, 2.208, 18.426], [3.985, 0.494, 16.599], [7.189, 0.461, 20.261], [6.177, 0.872, 16.461], [8.214, 8.693, 15.547], [10.059, 4.448, 12.117], [5.59, 8.064, 14.538], [0.282, 9.728, 14.113], [7.139, 0.869, 13.221], [2.5, 3.852, 16.672], [5.146, 4.383, 13.301], [9.956, 1.984, 18.558], [7.429, 1.941, 15.005]]}, "run_times": ["melt and quench of 2 cells with the learned potential PET-MAD, 64 runs (168 atoms): 2,908 to 5,626 s each on 4 vCPUs (AMD EPYC, Intel Xeon).", "r²SCAN relaxation, 120 runs (168 atoms): 112 to 866 s each on 16 vCPUs (AMD EPYC, Intel Xeon).", "HSE06 single point, 4 runs (168 atoms): 666 to 1,757 s each on 16 vCPUs (AMD EPYC, Intel Xeon)."]}